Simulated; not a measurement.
{"formula": "Pd8PtAu3", "space_group": "P-1", "property": "magnetic ground state among collinear orders", "method": {"name": "r²SCAN", "program": "dft", "known_error": "On metals with no moment on V to Ni or in an f shell in our tests, it told rightly whether a magnet has a net moment or is an antiferromagnet in 4 of 7, gave moments to 7 of 18 that have no magnetic order, and made weak magnets' moments several times too large. Its competing phases and elements may have used any of our builds. Put on one zero, their energies agreed within 0.13 meV per atom in nine of ten, but about one magnetic run in fifty ended in another state."}, "notes": ["The moments are spins alone, and a site's is that within a sphere whose radius is about 0.4 of its atom's shortest bond.", "A label such as Pd1 counts that element's sites, in the structure's order.", "The values with spin–orbit coupling rest on a further run, with no atom moved and the spins started along c. All the others leave it out."], "caution": "Some of these results are doubtful; see the notes after them.", "values": {"magnetic_order": "ferromagnetic", "kind_of_order_is_decided_in_this_method": false, "net_moment_μB_per_formula_unit": 2.28, "magnetisation_T": 0.14, "site_moments_μB": {"Pd1": 0.26, "Pd2": 0.22, "Pd3": 0.19, "Pd4": 0.27, "Pt": 0.39, "Au1": 0.03, "Au2": 0.04}, "spin_polarisation_at_fermi_level_percent": -41, "with_spin_orbit": {"sizes_of_spin_moments_μB": {"Pd": 0.0, "Pt": 0.0}, "net_spin_moment_μB_per_formula_unit": 0.0}, "without_it_on_the_same_k_points": {"sizes_of_spin_moments_μB": {"Pd": 0.17, "Pt": 0.28}, "net_spin_moment_μB_per_formula_unit": 1.66}, "list_of_orders": [{"order": "parallel spins", "energy_meV_per_magnetic_atom": 0}, {"order": "no moments", "energy_meV_per_magnetic_atom": 2.7}, {"order": "spins opposed in all of the Pd1–Pd1 pairs at 5.67 Å (0.2 μB on only half of the Pd and 0.3 μB on Pt)", "energy_meV_per_magnetic_atom": 2.7}]}, "structure": {"cell": {"a": 4.855, "b": 4.852, "c": 8.413, "alpha": 89.97, "beta": 106.64, "gamma": 99.47}, "sites": [["Pd", "2i", -0.0011, 0.5038, 0.1629], ["Pd", "2i", 0.0008, 0.001, 0.6691], ["Pd", "2i", 0.4997, 0.2478, 0.5837], ["Pd", "2i", 0.5002, 0.2467, 0.9173], ["Pt", "1a", 0, 0, 0], ["Au", "1g", 0, 0.5, 0.5], ["Au", "2i", 0.4975, 0.2514, 0.2492]], "relaxed_in": "r²SCAN", "starting_structure": "a calculated one from the Alexandria database"}, "ground_state": {"method": "r²SCAN", "program": "dft", "energy_above_hull_meV_per_atom": 19}, "notes_on_the_results": {"notes": ["By their coarse meshes of k-points, the list's energies can be several meV off.", "The polarisation is averaged over about 0.1 eV, and is negative since it favours the minority spin.", "The magnetic order is undecided, since the lowest states are too close to rank with confidence. One of them has opposed spins and no net moment, and the values are for another. DFT often gives a metal weak moments that the real one lacks, so this one's may not be real.", "This is the lowest state found from 55 collinear starts. The list's distances and energies, per magnetic atom, are from rougher runs with fewer k-points, on the structure relaxed from parallel spins. With the two compared states relaxed and with the full k-points, the best other state (spins opposed in all of the pairs at 5.67 Å) lies 1.7 meV per magnetic atom higher. The atoms that count as magnetic here are 3/4 of the Pd and all of the Pt.", "Its states at the Fermi level have no value with spin–orbit coupling, since the ground state and the further runs with it and without it don't all have the same net moment, which may or may not be the coupling's doing.", "The moments vanish in a run with spin–orbit coupling, so the magnetic order that is given may exist only without it."]}}